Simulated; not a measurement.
{"formula": "C7H11ClCuN2O", "space_group": "P-1", "property": "effective masses", "method": {"name": "r²SCAN+rVV10 without spin–orbit coupling or phonons, as the bare bands' conductivity masses, averaged over each edge's carriers at 300 K", "program": "The DFT code and BoltzTraP2 26.3.1"}, "notes": ["A carrier's mass is the harmonic mean over directions.", "The distance to the next band is the least at one k-point, among the states within 0.1 eV of the edge.", "The moments are held in their order, which a real crystal may have lost at 300 K. Another order, even of nearly the same energy, can halve or double a heavy mass.", "Values are capped at 50 mₑ. A heavier mass is only rough, and the interpolation's noise can make it far too light.", "Coordinates of k are in the reciprocal axes of the conventional cell.", "The remaining notes are on the crystal's structure and ground state.", "r²SCAN binds monovalent Cu in oxides too weakly against divalent Cu and the metal, by about 0.1 eV for each Cu atom in our test against measurement. So it makes Cu₂O unstable against CuO and Cu, though the real one is stable. r²SCAN binds monovalent Cu in halides too weakly against divalent Cu and the metal, by 0.3 to 0.5 eV for each Cu atom in our tests against measurement. So it makes the real CuCl, CuBr and CuI unstable, and halides with less Cu too stable.", "Without a U, the gap in r²SCAN+rVV10 of a compound with moments on an open d shell can be several times too narrow.", "r²SCAN+rVV10 can choose the wrong magnetic order, or give one to a crystal that really has none."], "caution": "Some of these results are doubtful; see the notes after them.", "structure": {"cell": {"a": 4.147, "b": 8.169, "c": 12.891, "alpha": 81.28, "beta": 87.98, "gamma": 80.08}, "sites": [["N", "2i", 0.1153, 0.3752, 0.2385], ["N", "2i", 0.3096, 0.2227, 0.2394], ["H", "2i", 0.0065, 0.1801, 0.4749], ["H", "2i", 0.1287, 0.0996, 0.0668], ["H", "2i", 0.1433, 0.3971, 0.6022], ["H", "2i", 0.3982, 0.409, 0.7064], ["H", "2i", 0.2534, 0.048, 0.6562], ["H", "2i", 0.3302, 0.7245, 0.8705], ["H", "2i", 0.3564, 0.941, 0.8342], ["H", "2i", 0.458, 0.1612, 0.987], ["H", "2i", 0.4462, 0.9033, 0.4391], ["H", "2i", 0.4098, 0.8699, 0.3074], ["H", "2i", 0.4452, 0.5286, 0.5818], ["Cu", "2i", 0.0499, 0.536, 0.1101], ["C", "2i", 0.0298, 0.6261, 0.6668], ["C", "2i", 0.0788, 0.2195, 0.3951], ["C", "2i", 0.2674, 0.482, 0.6381], ["C", "2i", 0.2916, 0.1932, 0.0516], ["C", "2i", 0.2955, 0.1257, 0.3334], ["C", "2i", 0.4845, 0.9535, 0.3572], ["C", "2i", 0.5019, 0.1851, 0.147], ["O", "2i", 0.1127, 0.3564, 0.0248], ["Cl", "2i", 0.0852, 0.7696, 0.1722]], "relaxed_in": "r²SCAN+rVV10", "starting_structure": "a measured one from the Crystallography Open Database"}, "values": {"electron_mass_mₑ": "over 50", "electron_masses_by_direction_mₑ": {"at 8° from [110]": "over 50", "at 29° from [1−10]": "over 50", "normal to the ab plane": "over 50"}, "electron_density_of_states_mass_mₑ": 17, "effective_density_of_conduction_states_at_300_K_per_cm3": 1.8e+21, "conduction_bottom_at": "zone-boundary point k = (0.5, 0.5, 0)", "distance_to_the_next_conduction_band_of_its_spin_eV": 2.29, "hole_mass_mₑ": "over 50", "hole_masses_by_direction_mₑ": {"at 18° from the normal to the ac plane": 20, "at 10° from c": "over 50", "at 20° from a": "over 50"}, "hole_density_of_states_mass_mₑ": 19, "effective_density_of_valence_states_at_300_K_per_cm3": 2e+21, "valence_top_at": "zone-boundary point k = (0, 0.5, 0)", "distance_to_the_next_valence_band_of_its_spin_eV": 0.18}, "ground_state": {"method": "r²SCAN+rVV10", "program": "dft", "energy_above_hull_meV_per_atom": 212, "magnetic_order": "antiferromagnetic"}, "notes_on_the_results": {"notes": ["Electrons, whose edge lies at the zone-boundary point k = (0.5, 0.5, 0): 62 mₑ at 8° from [110], 93 at 29° from [1−10] and 820 normal to the ab plane, with a harmonic mean of 110. Their density-of-states mass, with all bands and valleys, is 17.3 mₑ. At the edge's own wavevector, the next band of its spin lies 2.42 eV higher. Among the states within 0.1 eV of the edge, that vertical distance falls to about 2.29 eV.", "Holes, whose edge lies at the zone-boundary point k = (0, 0.5, 0): 19.8 mₑ at 18° from the normal to the ac plane, 270 at 10° from c and 490 at 20° from a, with a harmonic mean of 53. Their density-of-states mass, with all bands and valleys, is 18.8 mₑ. At the edge's own wavevector, the next band of its spin lies 0.29 eV lower. Among the states within 0.1 eV of the edge, that vertical distance falls to about 0.18 eV.", "HSE06 puts the valence top at zone-boundary point k = (0.5, 0, 0), so the holes' masses may differ from these.", "The gap of these bands, 1.77 eV, is well under HSE06's, 3.85, but HSE06 can overstate the gaps of such compounds, so either may be the nearer.", "The remaining notes are on the crystal's structure and ground state.", "Its volume ends 7% smaller than in the measured structure from which it began. The calculation leaves out thermal and zero-point expansion."], "on_the_method": {"known_error": "We have no test on magnets or on crystals of molecules or on bands as narrow as its electrons' and holes', whose masses depend strongly on the functional, and whose real carriers often hop as small polarons."}}, "run_times": {"this_property": ["r²SCAN+rVV10 single point with band energies, 4 runs (46 atoms, 108 k-points, spin-polarised): from 49 s (bands at 76 k-points) to 3.9 min (bands at 320 k-points) on 16 vCPUs (AMD EPYC), summing to 9.8 min.", "BoltzTraP2, band interpolation and Boltzmann transport (46 atoms, 8 bands, 76 irreducible k-points): 4 s on 4 vCPUs (AMD EPYC).", "Together these used 2.6 vCPU-hours."]}}